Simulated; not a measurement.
{"material": "amorphous SiO₂/largely crystalline HfO₂ with an oxide layer of 50% Al and 50% Ce, at 10.9×10¹⁴ cations/cm²", "family": "thinner and thicker dipole layers between amorphous silica and largely crystalline hafnia", "design": {"dopant": "Al", "codopant": "Ce", "share": 50, "cations": 12}, "added_cations_1e14_per_cm2": {"Al": 5.44, "Ce": 5.44}, "method": "Learned potentials made this structure. NEP89 quenched the two films, and PET-MAD relaxed them, and then, with every mass set to 25 u, melted the middle of the stack at 5000 K, held it at 3200 K for 4.5 ps, cooled it to 1400 K in 9 ps and then to 100 K, and relaxed it. r²SCAN at 500 eV (PAW, Γ point, dipole correction) then relaxed it for up to 12 steps, towards 0.12 eV/Å. Atoms tagged 0 stayed where the potentials put them, and those tagged 2 moved as one body. The undoped stacks' and crystalline oxides' values were calculated beforehand in the DFT code, with the same PAW files. A threshold shift is the vacuum step of a blank, which is the same stack with a layer of HfO₂, less this stack's. The blank's layer has as many cations as this one. What HSE06 adds to the blank is taken from a blank with eight. No cell was tested for whether bonds still join the silica to the hafnia.", "check_against_measurements": "At this dose the method failed its check. With La, Al and Y, mean shifts from the blank were 0.37 V off, where predicting no shift gives 0.29, though the three came out in the measured order. From the stack with no layer, which wasn't the check's zero, they were 0.20 V off. The measured values were interpolated or scaled from other doses, and the other elements and quantities are unchecked at this one. Measured with Al alone, in other stacks: +40 mV for each 10¹⁴/cm² (Suarez-Segovia et al., IEEE Electron Device Letters), and +0.12 V for 0.56 nm of its oxide (Zheng et al., IEEE Transactions on Electron Devices, 2022). No measured shift was compared for Ce.", "limits": "There is no silicon channel, gate metal or fixed charge, and the layer was put at the interface by hand. The potentials have no explicit long-range electrostatics. PET-MAD's energies favour large dipoles more than r²SCAN's do, so it probably exaggerates differences between layers. The slab's free faces can set its gap. The melt's height is fixed by an assumed volume for each oxide, which the added thickness mostly repeats.", "note": "This is one small glass. Its step scatters from glass to glass by 0.6 to 1.2 V, depending on the layer, so only the mean of many is a prediction. A state's shares are as the DFT code divides it among the atoms, and another division would give other shares.", "zero_of_the_shifts": "The blank only adds HfO₂ to HfO₂, which should shift nothing, yet its vacuum step lies 0.41 ± 0.05 V from that of the stack with no layer, for an unknown cause. So the zero of these shifts is unsure by about that much, and those from the blank were mostly more negative than the measured ones.", "threshold_shift_of_all_cells_V": {"mean": -0.475, "standard_error": 0.065, "cells": 122, "mean_from_the_stack_with_no_layer": -0.058}, "r2SCAN": {"vacuum_step_hafnia_less_silica_eV": -2.382, "slab_gap_eV": 1.363, "highest_filled_state_shares": {"O": 0.95, "Si": 0.04, "Hf": 0.0, "Al": 0.01, "Ce": 0.0}, "lowest_empty_state_shares": {"O": 0.03, "Si": 0.0, "Hf": 0.0, "Al": 0.0, "Ce": 0.96}, "threshold_shift_V": 1.145, "largest_force_left_eV_per_angstrom": 0.065, "dopants": {"Al": {"effective_coordination_number": 4.13, "oxygen_bond_angstrom": 1.794, "share_of_its_oxygens_on_Si": 0.25, "share_of_its_oxygens_on_Hf": 0.54}, "Ce": {"effective_coordination_number": 4.42, "oxygen_bond_angstrom": 2.211, "share_of_its_oxygens_on_Si": 0.33, "share_of_its_oxygens_on_Hf": 0.57}}, "Si_O_Si_bridges": 41, "oxygens_on_one_Si": 14, "O_O_bonds": 0}, "structure_from_the_learned_potentials": {"cell_angstrom": [10.5, 10.5, 30.0], "elements": "O Si O O Si Si O O O O O Si O Si O Si O O Si O O O O Si Si O Si O Si O Si O O O Si Si O O Si O O O Si O Si O Si Si Si O O O Si Si O O O Si O O O O O O O Si O O O O O O O O O Hf Hf O O O O O O O O Hf O O O O O O O Hf O O O O O O Hf Hf O O O O Hf O Hf Hf O O O Hf Hf O O O O Hf O O O Hf O Hf O O O Hf Hf Hf O Hf O Hf O Hf Hf Hf Hf O O Hf O O O Al O Al Al Ce Ce Al O Ce Ce O O Ce O O Al O O O O O O O O O Al O O O Ce", "tags": "100000110010011000101101101111001010101110010001001100001110001000001010212211122222122112221212211112211111122111121221112122222222221111221111111111111111111111111111111111111", "positions_angstrom": [[8.337, 9.52, 9.444], [5.124, 1.172, 6.043], [5.323, 3.706, 8.381], [8.865, 1.651, 5.746], [7.66, 2.62, 6.265], [10.136, 1.412, 6.716], [7.586, 1.664, 12.139], [3.375, 0.678, 10.264], [8.237, 4.099, 6.012], [4.528, 6.225, 8.387], [9.976, 6.68, 12.755], [8.641, 9.618, 7.873], [7.549, 8.554, 5.021], [7.081, 8.406, 17.081], [2.298, 3.215, 11.637], [0.167, 6.698, 8.407], [8.772, 8.165, 7.171], [3.753, 8.69, 8.848], [2.78, 9.936, 9.272], [9.89, 0.076, 7.594], [9.144, 2.298, 10.16], [7.638, 1.441, 14.92], [0.75, 8.021, 7.611], [8.463, 7.293, 12.81], [2.28, 1.656, 10.986], [2.434, 0.303, 7.906], [7.22, 8.819, 10.389], [7.962, 7.845, 11.398], [1.939, 4.603, 10.672], [0.498, 4.159, 9.996], [5.025, 7.752, 8.431], [9.002, 6.321, 5.202], [6.051, 1.838, 10.098], [10.246, 2.674, 7.744], [0.617, 10.318, 12.689], [6.013, 2.256, 8.578], [1.651, 4.931, 14.283], [3.163, 4.462, 6.983], [10.49, 2.752, 9.372], [3.196, 4.35, 9.68], [6.389, 9.961, 11.193], [3.552, 1.296, 5.662], [1.809, 5.321, 6.681], [5.14, 1.462, 12.609], [9.44, 5.14, 6.231], [1.423, 5.681, 8.234], [2.34, 0.419, 6.297], [9.142, 1.745, 11.683], [8.935, 7.883, 5.562], [7.305, 10.165, 7.148], [1.683, 9.166, 10.152], [9.815, 0.248, 11.78], [4.047, 4.688, 8.375], [1.264, 8.144, 6.062], [5.156, 1.198, 7.681], [0.493, 4.634, 5.961], [6.203, 7.937, 9.509], [6.195, 1.035, 11.485], [1.126, 1.696, 9.845], [9.471, 5.82, 7.708], [0.996, 1.225, 5.891], [10.416, 8.448, 5.158], [9.906, 2.759, 12.696], [2.024, 6.709, 5.815], [6.22, 2.295, 5.553], [6.49, 9.203, 6.1], [7.465, 2.416, 7.869], [5.609, 8.139, 6.955], [10.351, 7.153, 9.884], [2.268, 9.375, 5.774], [6.913, 4.471, 15.569], [5.518, 10.246, 5.365], [4.358, 4.938, 24.929], [0.104, 4.652, 21.311], [6.842, 10.187, 23.161], [8.317, 3.188, 24.548], [8.895, 3.673, 21.067], [1.427, 6.396, 20.131], [2.904, 8.535, 21.013], [1.592, 3.184, 23.162], [4.36, 8.436, 24.926], [6.839, 3.188, 23.166], [9.565, 3.196, 22.961], [4.36, 1.437, 24.926], [5.977, 1.535, 21.366], [5.727, 4.938, 23.456], [4.318, 10.189, 22.969], [3.69, 0.736, 17.653], [10.117, 7.475, 18.736], [1.592, 6.684, 23.165], [1.918, 1.432, 24.976], [9.612, 1.439, 24.914], [8.177, 5.401, 20.547], [0.479, 4.935, 23.448], [0.767, 10.232, 19.348], [7.172, 8.438, 24.977], [1.917, 4.932, 24.978], [0.463, 8.609, 15.764], [3.391, 6.626, 15.427], [0.446, 1.424, 21.398], [9.737, 6.959, 20.684], [0.482, 8.433, 23.445], [4.314, 6.69, 22.97], [5.572, 4.965, 21.281], [4.305, 6.748, 19.501], [5.358, 2.384, 16.326], [6.79, 10.07, 20.826], [8.627, 8.817, 17.066], [9.524, 2.316, 17.699], [0.482, 1.434, 23.445], [7.173, 1.436, 24.976], [9.841, 2.833, 19.618], [9.331, 6.026, 15.464], [0.112, 9.175, 17.672], [4.653, 3.09, 20.776], [1.918, 8.435, 24.976], [5.761, 8.344, 21.352], [6.841, 6.687, 23.166], [1.595, 10.185, 23.16], [6.613, 3.85, 17.441], [5.511, 10.399, 19.355], [10.0, 0.524, 16.99], [9.611, 4.94, 24.922], [1.47, 2.952, 20.389], [9.612, 8.436, 24.917], [8.318, 6.686, 24.549], [4.312, 3.193, 22.971], [9.565, 6.688, 22.96], [7.17, 4.937, 24.979], [3.063, 3.183, 24.555], [8.318, 10.186, 24.546], [5.73, 1.437, 23.454], [9.568, 10.188, 22.96], [3.065, 10.183, 24.552], [8.047, 7.966, 20.512], [5.758, 0.815, 17.592], [1.631, 2.867, 18.417], [3.191, 6.498, 21.051], [3.064, 6.683, 24.555], [5.73, 8.438, 23.454], [6.453, 6.682, 20.113], [2.945, 4.342, 20.814], [8.568, 0.199, 20.349], [3.333, 2.726, 17.354], [1.012, 8.742, 12.596], [6.38, 9.782, 16.495], [8.677, 4.262, 17.646], [1.23, 6.749, 18.438], [8.573, 8.57, 13.866], [1.068, 7.71, 11.01], [10.207, 10.333, 20.874], [0.753, 7.018, 14.452], [6.043, 2.827, 14.112], [3.285, 4.799, 15.096], [5.046, 2.936, 18.795], [4.439, 6.758, 17.215], [3.037, 9.964, 19.644], [7.511, 1.962, 17.925], [7.426, 6.218, 13.403], [1.005, 2.79, 14.086], [2.67, 2.887, 15.482], [4.009, 4.647, 16.862], [9.994, 4.901, 16.608], [10.314, 3.221, 16.032], [6.24, 5.492, 18.416], [0.105, 8.615, 21.379], [0.249, 0.406, 14.178], [6.66, 7.197, 16.069], [4.563, 4.174, 14.033], [1.83, 0.887, 12.363], [1.906, 6.087, 11.301], [3.094, 1.74, 20.528], [7.595, 6.024, 15.103], [0.98, 5.626, 17.163], [6.341, 8.021, 18.451], [2.129, 8.234, 18.013], [8.771, 10.266, 15.104]]}, "structure_after_r2SCAN": {"cell_angstrom": [10.5, 10.5, 30.0], "elements": "O Si O O Si Si O O O O O Si O Si O Si O O Si O O O O Si Si O Si O Si O Si O O O Si Si O O Si O O O Si O Si O Si Si Si O O O Si Si O O O Si O O O O O O O Si O O O O O O O O O Hf Hf O O O O O O O O Hf O O O O O O O Hf O O O O O O Hf Hf O O O O Hf O Hf Hf O O O Hf Hf O O O O Hf O O O Hf O Hf O O O Hf Hf Hf O Hf O Hf O Hf Hf Hf Hf O O Hf O O O Al O Al Al Ce Ce Al O Ce Ce O O Ce O O Al O O O O O O O O O Al O O O Ce", "tags": "100000110010011000101101101111001010101110010001001100001110001000001010212211122222122112221212211112211111122111121221112122222222221111221111111111111111111111111111111111111", "positions_angstrom": [[8.365, 9.425, 9.453], [5.124, 1.172, 6.043], [5.323, 3.706, 8.381], [8.865, 1.651, 5.746], [7.66, 2.62, 6.265], [10.136, 1.412, 6.716], [7.524, 1.602, 12.156], [3.35, 0.63, 10.267], [8.237, 4.099, 6.012], [4.528, 6.225, 8.387], [9.824, 6.274, 12.707], [8.641, 9.618, 7.873], [7.549, 8.554, 5.021], [7.164, 7.872, 17.204], [2.275, 3.082, 11.629], [0.167, 6.698, 8.407], [8.772, 8.165, 7.171], [3.753, 8.69, 8.848], [2.767, 9.912, 9.252], [9.89, 0.076, 7.594], [9.115, 2.247, 10.193], [7.559, 0.938, 14.885], [0.75, 8.021, 7.611], [8.362, 7.007, 12.821], [2.21, 1.544, 10.978], [2.434, 0.303, 7.906], [7.251, 8.716, 10.396], [7.89, 7.7, 11.458], [1.941, 4.503, 10.688], [0.507, 4.085, 10.002], [5.025, 7.752, 8.431], [9.002, 6.321, 5.202], [6.04, 1.775, 10.086], [10.246, 2.674, 7.744], [0.496, 10.106, 12.628], [6.013, 2.256, 8.578], [1.603, 4.523, 14.428], [3.163, 4.462, 6.983], [10.454, 2.694, 9.379], [3.203, 4.333, 9.695], [6.441, 9.874, 11.194], [3.552, 1.296, 5.662], [1.809, 5.321, 6.681], [5.068, 1.248, 12.559], [9.44, 5.14, 6.231], [1.423, 5.681, 8.234], [2.34, 0.419, 6.297], [9.085, 1.641, 11.698], [8.935, 7.883, 5.562], [7.305, 10.165, 7.148], [1.695, 9.117, 10.152], [9.698, 0.11, 11.764], [4.047, 4.688, 8.375], [1.264, 8.144, 6.062], [5.156, 1.198, 7.681], [0.493, 4.634, 5.961], [6.202, 7.885, 9.512], [6.179, 0.938, 11.446], [1.054, 1.593, 9.85], [9.471, 5.82, 7.708], [0.996, 1.225, 5.891], [10.416, 8.448, 5.158], [9.892, 2.57, 12.753], [2.024, 6.709, 5.815], [6.22, 2.295, 5.553], [6.49, 9.203, 6.1], [7.465, 2.416, 7.869], [5.609, 8.139, 6.955], [10.351, 7.105, 9.898], [2.268, 9.375, 5.774], [6.951, 3.994, 15.618], [5.518, 10.246, 5.365], [4.42, 4.191, 25.006], [0.159, 3.922, 21.398], [6.904, 9.44, 23.239], [8.379, 2.44, 24.625], [8.91, 2.994, 21.19], [1.487, 5.686, 20.164], [2.952, 7.818, 21.09], [1.654, 2.437, 23.24], [4.422, 7.689, 25.003], [6.902, 2.441, 23.243], [9.627, 2.449, 23.038], [4.422, 0.69, 25.003], [5.994, 0.802, 21.449], [5.79, 4.191, 23.533], [4.38, 9.442, 23.046], [3.737, 0.167, 17.717], [10.204, 6.868, 18.79], [1.655, 5.937, 23.242], [1.98, 0.685, 25.053], [9.674, 0.692, 24.992], [8.247, 4.711, 20.595], [0.541, 4.188, 23.525], [0.827, 9.545, 19.421], [7.234, 7.691, 25.054], [1.979, 4.185, 25.055], [0.606, 8.051, 15.801], [3.489, 6.105, 15.616], [0.542, 0.668, 21.473], [9.816, 6.256, 20.72], [0.544, 7.686, 23.522], [4.376, 5.942, 23.047], [5.662, 4.207, 21.352], [4.394, 6.06, 19.607], [5.39, 1.874, 16.424], [6.827, 9.33, 20.888], [8.716, 8.259, 17.136], [9.747, 1.776, 17.781], [0.545, 0.686, 23.522], [7.235, 0.689, 25.053], [9.807, 2.098, 19.773], [9.356, 5.499, 15.443], [0.178, 8.573, 17.694], [4.698, 2.376, 20.853], [1.98, 7.688, 25.053], [5.816, 7.62, 21.43], [6.904, 5.94, 23.243], [1.657, 9.438, 23.237], [6.783, 3.254, 17.472], [5.53, 9.748, 19.429], [10.108, -0.036, 17.052], [9.673, 4.192, 24.999], [1.47, 2.246, 20.466], [9.675, 7.689, 24.994], [8.38, 5.938, 24.626], [4.375, 2.446, 23.048], [9.627, 5.941, 23.038], [7.233, 4.19, 25.056], [3.125, 2.436, 24.632], [8.381, 9.439, 24.623], [5.792, 0.69, 23.532], [9.63, 9.441, 23.038], [3.127, 9.436, 24.629], [8.121, 7.257, 20.616], [5.809, 0.304, 17.749], [1.506, 2.17, 18.447], [3.234, 5.792, 21.118], [3.126, 5.936, 24.632], [5.793, 7.691, 23.531], [6.543, 5.979, 20.202], [2.989, 3.62, 20.869], [8.606, -0.532, 20.463], [3.334, 2.14, 17.461], [0.855, 8.523, 12.526], [6.471, 9.266, 16.662], [8.82, 3.694, 17.699], [1.304, 6.122, 18.488], [8.664, 8.175, 13.955], [1.127, 7.627, 10.942], [10.256, 9.601, 20.952], [0.642, 6.605, 14.289], [5.904, 2.406, 14.204], [3.183, 4.31, 15.333], [5.179, 2.266, 18.882], [4.556, 6.171, 17.322], [3.088, 9.26, 19.708], [7.663, 1.364, 17.903], [7.326, 5.953, 13.456], [1.012, 2.391, 14.108], [2.648, 2.405, 15.626], [3.912, 4.1, 17.088], [10.051, 4.372, 16.582], [10.341, 2.673, 16.009], [6.344, 4.864, 18.464], [0.179, 7.889, 21.449], [0.186, 0.089, 14.162], [6.723, 6.692, 16.168], [4.454, 3.786, 14.208], [1.714, 0.702, 12.317], [1.88, 5.982, 11.367], [3.12, 1.06, 20.493], [7.607, 5.558, 15.117], [1.03, 4.993, 17.235], [6.474, 7.425, 18.588], [2.252, 7.596, 18.117], [8.744, 9.892, 15.221]]}, "run_times": ["melt and quench of 2 cells with the learned potential PET-MAD, 64 runs (177 atoms): 2,208 to 4,843 s each on 4 vCPUs (AMD EPYC, Intel Xeon).", "r²SCAN relaxation, 127 runs (177 atoms): 506 to 12,526 s each on 16 vCPUs (AMD EPYC, Intel Xeon).", "HSE06 single point, 4 runs (177 atoms): 598 to 713 s each on 16 vCPUs (AMD EPYC).", "r²SCAN relaxation, with no result as it passed its time limit: 21,604 s on 16 vCPUs (AMD EPYC)."]}